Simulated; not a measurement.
{"formula": "BaB6", "space_group": "Pm-3m", "property": "optical response and colour of a metal", "method": {"name": "r²SCAN", "program": "dft", "known_error": "In our tests on 21 metals, its reflectance near 633 nm missed the measured one by 4 percentage points in the median, but by 19 to 28 in copper, TiN and AuAl₂, and in an earlier test by 38 in VN."}, "notes": ["The spectrum is that of independent particles, without local fields or spin–orbit coupling. The free electrons' damping isn't calculated, but taken as 0.1 eV. The transitions between bands are smeared by 0.1 eV, and their lifetimes, which would smooth peaks and dips, are left out.", "A reflectance is a flat surface's at normal incidence, and the colour is that of its mirror reflection in daylight. They and ε are means over polarisations. The film is free-standing and has that mean ε, and the sunlight is AM1.5G. The sphere is far smaller than the wavelength, and a value for a range is a mean over photon energy."], "caution": "Some of these results are doubtful; see the notes after them.", "values": {"unscreened_plasma_energy_of_free_electrons_eV": null, "lowest_plasmon_eV": null, "interband_onset_eV": 1.75, "reflectance_percent": {"450 nm": 31, "550 nm": 31, "633 nm": 32, "650 nm": 32}, "permittivity_at_633_nm": {"ε1": 12, "ε2": 3.0}, "interband_ε2": {"0.5 eV": 0.0, "0.75 eV": 0.01, "1 eV": 0.03, "1.25 eV": 0.05, "1.5 eV": 0.1, "2 eV": 3.2, "3 eV": 5.5, "5 eV": 7.4}, "colour_CIELAB": {"L*": 63, "a*": 0, "b*": 1, "C*": 1}, "sunlight_absorbed_by_an_opaque_piece_percent": 71, "daylight_through_a_10_nm_film_percent": 55, "absorption_of_a_small_sphere_in_water_um2_per_um3": {"400 to 700 nm": 5.4, "700 to 1350 nm": 0.12}, "mean_interband_ε2_from_800_to_2500_nm": 0.04}, "structure": {"cell": {"a": 4.268}, "sites": [["Ba", "1a", 0, 0, 0], ["B", "6f", 0.2058, 0.5, 0.5]], "relaxed_in": "r²SCAN", "starting_structure": "a measured one from the Crystallography Open Database"}, "ground_state": {"method": "r²SCAN", "program": "dft", "energy_above_hull_meV_per_atom": 0, "magnetic_order": "none"}, "notes_on_the_results": {"notes": ["In this method it is a semimetal, whose few free carriers depend on how the Fermi level is smeared. Their plasma energy comes out under 0.1 eV, which is too rough to count as a value, and the plasmon gets none either.", "Up to 8 eV, the mean ε₂ of the transitions between bands has a local peak of 10 at 4.1 eV. It first reaches 1 at 1.75 eV.", "The absorption of a small sphere of it in water has no strong, clear peak between 0.5 and 5 eV, but rises to 30 μm² per μm³ by 5 eV. The sphere's plasmon needs ε₁ near −3.5 and a small ε₂.", "The remaining notes are on the crystal's structure and ground state.", "The ground state's bands, in r²SCAN, touch or overlap only slightly, and that functional can close a real gap."]}, "run_times": {"this_property": ["r²SCAN single point with independent-particle optics (7 atoms, 500 k-points, 32 empty bands): 19 s on 4 vCPUs (Intel Xeon)."]}}